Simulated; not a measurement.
{"formula": "CaZrN2", "space_group": "R-3m", "property": "Seebeck coefficient against doping and temperature", "of": {"carriers": "holes"}, "method": {"name": "Boltzmann equation at a constant relaxation time, on r²SCAN's bands with spin–orbit coupling", "program": "The DFT code and BoltzTraP2 26.3.1", "known_error": "In our tests on 18 doped crystals with gaps under 1 eV in r²SCAN, it missed 76 measured coefficients by 24 μV/K in the median, and nine in ten by under 100."}, "notes": ["BoltzTraP2 interpolated the bands from 270 k-points that symmetry leaves distinct, and misses further points near the edges by about 1 meV.", "Each mass is that of one parabolic band with as many holes and the same conductivity or Seebeck coefficient. Those are of the holes alone, and count the undoped crystal's own among them.", "The values without an axis are for grains of all orientations side by side.", "While one sign of carrier conducts, the coefficient depends on how the relaxation time changes with energy, and not on its length. The second set of values has scattering in proportion to the density of states, which in doped crystals missed measurements by more, nearly always falling short, and sometimes had the wrong sign.", "Doping only moves the Fermi level in the static crystal's bands, which is crude at 10²¹ per cm³. Phonon drag and polarons are left out, and whether the crystal can be so doped or so heated isn't calculated."], "caution": "Some of these results are doubtful; see the notes after them.", "values": {"net_doping_per_cm3": [1e+18, 1e+19, 1e+20, 1e+21], "seebeck_coefficient_microvolt_per_K": {"300 K": [467, 276, 115, 37], "600 K": [571, 376, 192, 79], "900 K": [221, 436, 256, 126]}, "seebeck_coefficient_with_scattering_by_density_of_states_microvolt_per_K": {"300 K": [376, 195, 70, -7], "600 K": [492, 299, 126, 1], "900 K": [145, 348, 170, 22]}, "seebeck_coefficient_by_axis_microvolt_per_K": {"a": {"300 K": [468, 277, 116, 31], "600 K": [570, 374, 189, 72], "900 K": [263, 432, 250, 119]}, "c": {"300 K": [463, 272, 112, 56], "600 K": [576, 382, 203, 101], "900 K": [85, 451, 280, 146]}}, "conductivity_over_relaxation_time_1e18_per_ohm_m_s": {"300 K": [0.05, 0.5, 4.8, 33], "600 K": [0.046, 0.46, 4.5, 32], "900 K": [0.074, 0.41, 3.9, 30]}, "conductivity_over_relaxation_time_by_axis_1e18_per_ohm_m_s": {"a": {"300 K": [0.061, 0.6, 5.9, 37], "600 K": [0.057, 0.56, 5.4, 36], "900 K": [0.085, 0.49, 4.7, 34]}, "c": {"300 K": [0.029, 0.28, 2.7, 25], "600 K": [0.026, 0.26, 2.5, 24], "900 K": [0.053, 0.25, 2.4, 23]}}, "undoped_seebeck_coefficient_microvolt_per_K": {"600 K": -256, "900 K": -206}, "undoped_seebeck_coefficient_with_scattering_by_density_of_states_microvolt_per_K": {"600 K": -241, "900 K": -230}, "undoped_seebeck_coefficient_by_axis_microvolt_per_K": {"a": {"600 K": -178, "900 K": -154}, "c": {"600 K": -459, "900 K": -335}}, "undoped_conductivity_over_relaxation_time_1e18_per_ohm_m_s": {"600 K": 0.0027, "900 K": 0.072}, "undoped_conductivity_over_relaxation_time_by_axis_1e18_per_ohm_m_s": {"a": {"600 K": 0.0029, "900 K": 0.077}, "c": {"600 K": 0.0023, "900 K": 0.061}}, "undoped_carriers_of_each_sign_per_cm3": {"600 K": 2.1e+16, "900 K": 5.9e+17}, "fermi_level_below_the_valence_band_top_eV": {"300 K": [-0.07, 0.0, 0.09, 0.33], "600 K": [-0.2, -0.08, 0.06, 0.31], "900 K": [-0.35, -0.19, 0.01, 0.28]}, "conductivity_mass_in_electron_masses": {"300 K": [0.56, 0.57, 0.58, 0.85], "600 K": [0.61, 0.61, 0.63, 0.88], "900 K": [0.69, 0.69, 0.72, 0.94]}, "seebeck_mass_in_electron_masses": {"300 K": [0.81, 0.84, 0.92, 1.2], "600 K": [0.92, 0.93, 0.96, 1.4], "900 K": [1.1, 1.1, 1.1, 1.6]}, "highest_power_factor_over_relaxation_time_1e10_W_per_m_K2_s": {"300 K": 6.4, "600 K": 20, "900 K": 48}, "doping_at_that_power_factor_per_cm3": {"300 K": 9e+19, "600 K": 1e+21, "900 K": 1e+21}, "seebeck_coefficient_at_that_power_factor_microvolt_per_K": {"300 K": 124, "600 K": 79, "900 K": 126}, "with_a_coefficient_of_at_least_100_microvolt_per_K": {"highest_power_factor_over_relaxation_time_1e10_W_per_m_K2_s": {"600 K": 18}, "doping_at_that_power_factor_per_cm3": {"600 K": 3e+20}, "seebeck_coefficient_at_that_power_factor_microvolt_per_K": {"600 K": 124}}, "gap_of_these_bands_eV": 0.81}, "structure": {"cell": {"a": 3.31, "c": 16.788}, "sites": [["Ca", "3a", 0, 0, 0], ["Zr", "3b", 0, 0, 0.5], ["N", "6c", 0, 0, 0.2383]], "relaxed_in": "r²SCAN", "starting_structure": "a calculated one from the Materials Project"}, "ground_state": {"method": "r²SCAN", "program": "dft", "energy_above_hull_meV_per_atom": 0, "magnetic_order": "none"}, "notes_on_the_results": {"notes": ["The undoped crystal's own electrons and holes change the coefficient by 10 μV/K or more up to 10¹⁸ per cm³ at 900 K, and the second set's often at heavier doping and lower temperature too. Those values hang on the gap, and on giving electrons and holes the same relaxation time. r²SCAN usually makes a gap too narrow. HSE06 gives these bands a gap of 1.38 eV.", "The bands have a gap of 0.81 eV, against a gap of 0.83 eV without spin–orbit coupling.", "Within 0.3 eV of their top, the valence bands have maxima at Γ (one valley), at Γ (one valley, 0.04 eV lower) and at Γ (one valley, 0.28 eV lower).", "The undoped values hang on the gap, and the coefficient above all on the assumption that electrons and holes have the same relaxation time. At 600 K they hold only for a perfect crystal, since a real one's defects can outnumber so few carriers. At 300 K the gap is too wide for the sums to give them.", "The highest power factor is sought among the dopings of 10¹⁷ to 10²¹ per cm³ that give the coefficient the carriers' own sign, and leave the Fermi level within 0.5 eV of the gap. At 600 and 900 K it is still rising at one of those limits. At 600 K its coefficient is under 100 μV/K in size, so the carriers' own conduction of heat would leave a poor thermoelectric.", "The remaining notes are on the crystal's structure and ground state.", "At its size, the gap in r²SCAN is typically 20 to 40% too narrow, by our tests, and can be under half the real one."]}, "run_times": {"this_property": ["r²SCAN+SOC single point with band energies, 3 runs (4 atoms, 432 k-points): from 15 s (bands at 98 k-points) to 16 s (bands at 102 k-points) on 4 vCPUs (AMD EPYC), summing to 47 s.", "BoltzTraP2, band interpolation and Boltzmann transport (4 atoms, 4 bands, 270 irreducible k-points): 7 s on 4 vCPUs (AMD EPYC).", "BoltzTraP2, band interpolation and search for valleys (4 atoms, 4 bands, 270 irreducible k-points): 7 s on 4 vCPUs (AMD EPYC).", "Together these used 4.1 vCPU-minutes."]}}